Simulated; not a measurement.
{"formula": "BaZnSn", "space_group": "P4/nmm", "property": "band gap", "method": {"name": "HSE06, without phonons or spin–orbit coupling, but for the values that name the coupling", "program": "dft", "known_error": "In our tests HSE06 closed several narrow gaps, of up to 0.3 eV, and an optical one of 0.75 eV. A zero can also be false where the real crystal has a lower symmetry."}, "structure": {"origin_choice": 2, "cell": {"a": 4.864, "c": 7.752}, "sites": [["Ba", "2c", 0.25, 0.25, 0.3052], ["Zn", "2a", 0.75, 0.25, 0], ["Sn", "2c", 0.25, 0.25, 0.8036]], "relaxed_in": "r²SCAN", "starting_structure": "a calculated one from the Alexandria database"}, "values": {"band_gap_eV": 0.0, "band_gap_with_spin_orbit_eV": 0.0}, "ground_state": {"method": "r²SCAN", "program": "dft", "energy_above_hull_meV_per_atom": 39, "band_gap_eV": 0.0, "band_gap_with_spin_orbit_eV": 0.0, "magnetic_order": "none"}, "notes_on_the_results": {"notes": ["When HSE06 is made self-consistent with spin–orbit coupling, there is still no gap.", "The remaining notes are on the crystal's structure and ground state.", "The crystal lies 39 meV per atom above another structure of this formula, a measured one (COD 1527804) in space group P6_3/mmc."]}, "run_times": {"this_property": ["HSE06 single point with band energies (6 atoms, 108 k-points, bands at 8 k-points): 20 s on 16 vCPUs (Intel Xeon).", "r²SCAN+SOC single point with band energies (6 atoms, 150 k-points, with a search for the band edges over many further k-points): 18 s on 16 vCPUs (Intel Xeon).", "HSE06+SOC single point with band energies (6 atoms, 108 k-points, bands at 2 k-points): 4.0 min on 16 vCPUs (Intel Xeon).", "Together these used 74 vCPU-minutes."]}}